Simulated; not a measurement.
{"formula": "Cu4ZnS4", "space_group": "I-42m", "property": "band gap", "method": {"name": "HSE06, without phonons or spin–orbit coupling", "program": "dft", "known_error": "In our tests HSE06 closed several narrow gaps, of up to 0.3 eV, and an optical one of 0.75 eV. A zero can also be false where the real crystal has a lower symmetry."}, "notes": ["The calculation keeps the crystal's symmetry, so it could miss a gap that needs orbitals or charges to order, or atoms to pair."], "structure": {"cell": {"a": 5.329, "c": 10.676}, "sites": [["Cu", "4c", 0, 0.5, 0], ["Cu", "4e", 0, 0, 0.2477], ["Zn", "2a", 0, 0, 0], ["S", "8i", 0.2446, 0.2446, 0.3727]], "relaxed_in": "r²SCAN", "starting_structure": "a calculated one from the Alexandria database"}, "values": {"band_gap_eV": 0.0}, "ground_state": {"method": "r²SCAN", "program": "dft", "energy_above_hull_meV_per_atom": 96, "band_gap_eV": 0.0, "magnetic_order": "none"}, "run_times": {"this_property": ["HSE06 single point with band energies (9 atoms, 5×5×5 k-mesh, bands at 8 k-points): 44 s on 16 vCPUs (AMD EPYC).", "HSE06 single point (9 atoms, 5×5×5 k-mesh): 29 s on 16 vCPUs (AMD EPYC).", "Together these used 19 vCPU-minutes."]}}